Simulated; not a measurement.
{"formula": "CaAg2F8", "space_group": "P4/mcc", "property": "relaxed structure and formation energy", "method": {"name": "r²SCAN", "program": "dft", "known_error": "On oxides and halides in our tests, it missed measured formation enthalpies by 0.07 eV per atom and volumes by 1% on average. Its competing phases and elements may have used any of our builds. Put on one zero, their energies agreed within 0.13 meV per atom in nine of ten, but about one magnetic run in fifty ended in another state."}, "notes": ["A learned potential took the relaxation's first steps, and DFT finished it. No distortion of lower symmetry was looked for, except any that an order of spins or orbitals brings, so the crystal may be unstable against one.", "The hull is built from a list of measured and predicted phases of these elements, in the same method. Most of those were relaxed by a learned potential and then loosely by DFT, which in a few left the potential's cell as it was.", "In our tests the cohesive energies of 22 transition metals missed by 0.4 eV per atom on average, and a compound carries its elements' errors in proportion.", "The formation energy is relative to fcc Ag, fcc Ca and F₂ molecules.", "In our tests on oxides and fluorides of Cu or Ag that is beyond divalent, the gap in r²SCAN was typically 45 to 65% narrower than HSE06's, which may itself be too wide."], "values": {"formation_energy_eV_per_atom": -2.041, "energy_above_hull_meV_per_atom": 0, "cohesive_energy_eV_per_atom": 3.39, "band_gap_eV": 1.8, "gap_is_direct": false, "least_direct_gap_eV": 1.86, "density_g_per_cm3": 4.1, "volume_Å3_per_atom": 15.02, "magnetic_order": "none", "dimensions_of_bonding": 3, "is_polar": false, "nearest_neighbours_Å": {"Ag–F": 1.92, "Ca–F": 2.35}, "neighbours": {"Ag": "4 F at 1.92 Å [AgF₄ square]", "Ca": "8 F at 2.35 Å [CaF₈ square antiprism]", "F": "1 Ag at 1.92 Å and 1 Ca at 2.35 Å"}, "shortest_distances_of_other_pairs_Å": {"Ag–Ca": 3.85, "Ag–Ag": 3.95}, "lowest_mixture_of_other_formulas": [{"formula": "AgF3", "space_group": "R-3c", "share_of_atoms": 0.727, "formation_energy_eV_per_atom": -1.162, "structure_is_from": "our own calculations"}, {"formula": "CaF2", "space_group": "Fm-3m", "share_of_atoms": 0.273, "formation_energy_eV_per_atom": -4.245, "structure_is_from": "the Materials Project"}], "energy_above_that_mixture_meV_per_atom": -38}, "structure": {"cell": {"a": 5.583, "c": 10.602}, "sites": [["Ag", "4e", 0, 0.5, 0], ["Ca", "2a", 0, 0, 0.25], ["F", "16n", 0.1594, 0.3081, 0.1251]], "relaxed_in": "r²SCAN", "before_relaxation": {"source": "a guess, made by putting other elements into another crystal's structure, and relaxing or resizing it with learned potentials", "space_group": "P4/mcc", "cell": {"a": 5.622, "c": 10.45}, "sites": [["Ag", "4e", 0, 0.5, 0], ["Ca", "2a", 0, 0, 0.25], ["F", "16n", 0.159, 0.3095, 0.1268]]}}, "notes_on_the_results": {"notes": ["Through its 4 F, Ag shares corners with 4 Ca. Through its 8 F, Ca shares corners with 8 Ag.", "Another structure of this formula, one built by analogy with a form of CaCu₂F₈, in space group I422, lies 7 meV per atom above the crystal.", "The relaxed crystal is itself among the listed phases, one built by analogy with a form of HgAu₂F₈.", "No moments survive from a start with parallel spins.", "The band gap is indirect, from Γ to M. The least direct gap lies at M."]}, "run_times": {"relaxation_and_ground_state": ["The learned potential PET-MAD, first guess at the structure, which DFT may not use (22 atoms): 12 s on 4 vCPUs (Intel Xeon).", "r²SCAN single point, 2 runs (22 atoms): 16 s (36 k-points, spin-polarised) and 19 s (128 k-points) on 4 vCPUs (AMD EPYC).", "r²SCAN relaxation (22 atoms, 36 k-points, 6 steps): 20 s on 4 vCPUs (AMD EPYC).", "r²SCAN single point with band energies (22 atoms, 36 k-points, bands at 43 k-points): 11 s on 16 vCPUs (AMD EPYC).", "r²SCAN single point with band energies (22 atoms, 36 k-points, bands at 6 k-points): 12 s on 4 vCPUs (AMD EPYC).", "Together these used 8.2 vCPU-minutes."]}}